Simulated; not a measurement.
{"reaction": "[La(SH)3]2 → 2 La(SH)3", "what": "Splitting the dimer of tris(sulfanyl)lanthanum, in the gas", "ligands": {"SH": "sulfanyl"}, "about": "Each species is calculated as one uncharged molecule in vacuum, in its lowest form found, whatever its form in a real solid, liquid or vapour. Molecules are chosen to fill series, and some have never been made.", "series": ["Splitting the dimer of M(SH)3, in the gas", "Splitting the dimer of LaZ3, in the gas"], "method": {"program": "The DFT code, in Gaussian basis sets, with all electrons and scalar relativity (X2C).", "structures": "Shapes, conformers and spins were searched with the learned potential OrbMol-v2. The lowest few of each spin were then relaxed in PBE0-D3(BJ), which also gave the harmonic vibrations. That used x2c-TZVPPall on C and H, and the energies' basis on other atoms.", "energies": "Single points on those structures, each with a search for lower electronic states, in x2c-TZVPPall (quadruple zeta from K on) with added diffuse functions, and with no counterpoise correction. Open shells are unrestricted, and so is a singlet where that lowers it. Each species has the spin that is lowest in ωB97M-V, which is the main method. ωB97M(2) is a double hybrid.", "CCSD(T)": "On restricted Hartree–Fock orbitals, in x2c-TZVPPall, plus MP2's change on going to x2c-QZVPPall with added diffuse functions. Hf to Hg instead have cc-pwCVTZ-PP and cc-pwCVQZ-PP, with core potentials. The valence is correlated, with any shells just under it, and the rest is frozen. It isn't extrapolated to a complete basis.", "thermal_terms": "An ideal gas at 1 bar, of rigid rotors with PBE0-D3(BJ)'s unscaled harmonic vibrations. The entropy of modes under about 100 cm⁻¹ is damped by Grimme's formula. Only one conformer counts, so entropies and free energies of floppy molecules are rough. All the methods share these terms, and the spin–orbit shift.", "charges_and_bond_orders": "Intrinsic charges and spin populations come from the DFT code's own form of intrinsic atomic orbitals, and bond orders are Wiberg–Mayer indices in similar orbitals.", "spin_orbit_coupling": "Its shift is that of self-consistent two-component PBE0, in a triple-zeta basis with spin–orbit core potentials on heavy atoms. A light degenerate radical has its first-order lowering instead, and a free F, Cl or Br atom has its hydride's shift plus that lowering (an atom's from the DFT code's built-in PBE atom)."}, "check_against_measurements": "This reaction counts as unchecked, as the check had too few cases like it. On 20 measured enthalpies of splitting dimers (halides of Li, Na, K, Al, Ga, In, Sn and Fe, and Al2Me6), ωB97M-V is off by a mean of 5 kJ/mol (3.1%), and passes the marks that were set beforehand.", "check_of_the_search": "Of 139 random reactions that were searched again, with 2.5 times the effort and other random starts, 0 of 263 species and 2 of 32 saddles came out over 4 kJ/mol lower. The largest fall in a barrier was 41 kJ/mol (13%). The reaction enthalpies moved by a mean of 0.1 kJ/mol (0.04%). That leaves out 1 whose repeat hadn't ended.", "products_less_reactants": {"enthalpy_at_298_K_kJ_per_mol": {"ωB97M-V": 273.4, "PBE0-D3(BJ)": 266.5, "r²SCAN-D4": 253.7, "ωB97M(2)": 283.7, "CCSD(T)": 280.3}, "agreement": "The 5 values agree on its sign. They span 30 kJ/mol, or 11% of ωB97M-V's.", "its_parts_kJ_per_mol": {"ωB97M-V electronic energy": 282.5, "spin–orbit shift": -0.2, "PBE0-D3(BJ) zero-point energy": -10.5, "heating to 298 K": 1.6}, "PBE0-D3(BJ)_entropy_at_298_K_J_per_mol_K": 199, "ωB97M-V_Gibbs_energy_at_1_bar_kJ_per_mol": {"298 K": 214, "500 K": 172, "700 K": 130}, "D3(BJ)_dispersion's_part_of_PBE0's_value_kJ_per_mol": 33.3}, "ceilings_on_the_rate": {"method": "A rough ceiling, as no path was searched: the equilibrium constant, times the rate at which the two products would rejoin if every collision of hard spheres 5 Å across did so, and at most kT/h. A barrier to rejoining, a change of spin or the need to line up makes the real rate lower, perhaps by powers of ten. It's the forward rate alone, in the high-pressure limit, so a small molecule at a reactor's pressure can be far slower, and a surface far faster. The rates aren't checked against measurements, and an error of 10 kJ/mol changes one 8-fold at 300 °C. The methods share their entropies, whose error can be tenfold too, and isn't in the spread.", "200 °C": {"log10_of_the_rate_per_s": {"ωB97M-V": -10.3, "PBE0-D3(BJ)": -9.6, "r²SCAN-D4": -8.2, "ωB97M(2)": -11.5, "CCSD(T)": -11.1}, "spread_across_methods_in_powers_of_ten": 3.3, "in_ωB97M-V": {"set_by": "the products' parting", "ΔH_kJ_per_mol": 272, "log10_of_the_prefactor_of_exp(−ΔH/RT)_per_s": 19.7}}, "300 °C": {"log10_of_the_rate_per_s": {"ωB97M-V": -5.1, "PBE0-D3(BJ)": -4.4, "r²SCAN-D4": -3.3, "ωB97M(2)": -6.0, "CCSD(T)": -5.7}, "spread_across_methods_in_powers_of_ten": 2.7, "in_ωB97M-V": {"set_by": "the products' parting", "ΔH_kJ_per_mol": 271, "log10_of_the_prefactor_of_exp(−ΔH/RT)_per_s": 19.6}}, "400 °C": {"log10_of_the_rate_per_s": {"ωB97M-V": -1.4, "PBE0-D3(BJ)": -0.8, "r²SCAN-D4": 0.2, "ωB97M(2)": -2.2, "CCSD(T)": -1.9}, "spread_across_methods_in_powers_of_ten": 2.3, "in_ωB97M-V": {"set_by": "the products' parting", "ΔH_kJ_per_mol": 269, "log10_of_the_prefactor_of_exp(−ΔH/RT)_per_s": 19.5}}}, "species": [{"species": "[La(SH)3]2", "name": "tris(sulfanyl)lanthanum dimer", "formula": "H6La2S6", "spin": "singlet", "starts_relaxed": {"by the learned potential": 88, "by DFT, until clearly higher": 3}, "in_PBE0-D3(BJ)": {"bonds_to_the_centre": [{"ligand": "SH", "count": 4, "binds": "bridging", "distances_Å": {"La–S": [2.908, 2.927]}, "sum_of_those_bonds'_orders": 1.12, "ligand's_intrinsic_charge_e": -0.31}, {"ligand": "SH", "count": 2, "distances_Å": {"La–S": 2.704}, "bond_order": 1.01, "relaxed_force_constant_N_per_m": 129, "ligand's_intrinsic_charge_e": -0.36}], "angles_degrees": {"S–La–S": [69, 70, 107, 108, 125, 126, 127]}, "distance_between_the_centres_Å": 3.449, "bond_order_between_the_centres": 0.11, "centre's_charge_e": {"intrinsic": 0.98, "Bader": 1.96}, "dipole_moment_D": 0.8, "highest_filled_level_eV": -7.24, "orbital_gap_eV": 4.84, "zero_point_energy_kJ_per_mol": 140.5, "entropy_at_298_K_J_per_mol_K": 597, "strongest_harmonic_infrared_bands_[cm⁻¹,km/mol]": [[199, 47], [248, 118], [282, 224], [383, 56], [441, 32]], "atoms_Å": "La 0.000 0.000 0.000; S -0.811 -2.205 -1.714; H -2.148 -2.206 -1.564; S 0.471 2.324 -1.678; H 1.810 2.322 -1.803; S 2.081 -0.561 -1.986; H 2.095 -1.904 -2.047; La -0.351 0.121 -3.429; S -2.431 0.695 -1.478; H -2.438 2.039 -1.448; S -0.619 0.232 -6.117; H 0.609 0.772 -6.237; S 0.278 -0.076 2.686; H 0.706 1.201 2.694"}}, {"species": "La(SH)3", "name": "tris(sulfanyl)lanthanum", "formula": "H3LaS3", "spin": "singlet", "starts_relaxed": {"by the learned potential": 32, "by DFT, until clearly higher": 4}, "in_PBE0-D3(BJ)": {"bonds_to_the_centre": [{"ligand": "SH", "count": 3, "distances_Å": {"La–S": 2.685}, "bond_order": 1.07, "relaxed_force_constant_N_per_m": 134, "ligand's_intrinsic_charge_e": -0.35}], "angles_degrees": {"S–La–S": [120]}, "centre's_charge_e": {"intrinsic": 1.06, "Bader": 1.95}, "dipole_moment_D": 0.05, "highest_filled_level_eV": -7.35, "orbital_gap_eV": 5.09, "zero_point_energy_kJ_per_mol": 65.0, "entropy_at_298_K_J_per_mol_K": 398, "strongest_harmonic_infrared_bands_[cm⁻¹,km/mol]": [[187, 26], [299, 223], [418, 36], [2678, 9]], "atoms_Å": "La 0.000 0.000 0.000; S 1.182 2.320 0.654; H 2.322 1.693 1.003; S 1.342 -2.311 0.246; H 0.292 -3.020 -0.209; S -2.521 -0.003 -0.923; H -2.608 1.336 -0.816"}}], "notes_on_the_results": {"remarks": ["The dimer is bridged by 4 SH."]}, "run_times": ["search over shapes, conformers and spins, with the learned potential OrbMol-v2, 2 runs (7 to 14 atoms): 38 to 121 s each on 4 vCPUs (AMD EPYC).", "PBE0-D3(BJ) relaxations and vibrations, in the DFT code (14 atoms): 1,137 s on 16 vCPUs (AMD EPYC).", "single points in four functionals, with PBE0's charges and bond orders, in the DFT code (14 atoms): 176 s on 16 vCPUs (AMD EPYC).", "PBE0-D3(BJ) relaxations and vibrations, in the DFT code (7 atoms): 671 s on 4 vCPUs (AMD EPYC).", "single points in four functionals, with PBE0's charges and bond orders, in the DFT code (7 atoms): 113 s on 4 vCPUs (AMD EPYC).", "PBE0 single points without and with spin–orbit coupling, in the DFT code (14 atoms): 39 s on 8 vCPUs (AMD EPYC).", "CCSD(T) in a triple-zeta basis, and MP2 in a quadruple-zeta one, in the DFT code (14 atoms): 1,012 s on 32 vCPUs (AMD EPYC).", "PBE0 single points without and with spin–orbit coupling, in the DFT code (7 atoms): 10 s on 4 vCPUs (AMD EPYC).", "CCSD(T) in a triple-zeta basis, and MP2 in a quadruple-zeta one, in the DFT code (7 atoms): 59 s on 16 vCPUs (AMD EPYC)."]}